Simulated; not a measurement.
{"formula": "BaNbSbO6", "space_group": "P-31c", "property": "point defect", "of": {"defect": "interstitial O"}, "method": {"name": "HSE06 supercell at one k-point, with the atoms held where r²SCAN left them after a search in PBEsol, and corrected for its size", "program": "VASP 6.6.1, with our DFT code for the band gap and the permittivities, and pydefect 0.10.1 for the correction"}, "notes": ["Charges from +4 to −2 were calculated, in a supercell of 72 atoms whose images lie 10.7 Å apart. There, at one mean-value k-point, away from Γ, VASP relaxed 23 defect structures with PBEsol, and then, with r²SCAN, the best at each charge that the defect held. A relaxation stops, often at its first step in the second functional, once it is predicted to gain under 4 meV more in the first or 8 meV in the second, and that gain is counted. One that runs out of steps may have up to 50 meV left. The size correction (after Kumagai and Oba) uses a static permittivity of 12.2 to 15.5 by axis.", "VASP then ran HSE06 on seven of the defect's structures and on the perfect cell, with the atoms held. Those are the states that were stable in r²SCAN or might become so, and the hybrid hasn't tested any other charge. The valence-band top is the perfect cell's highest level, moved by r²SCAN's step from its k-point to the true top, and the gap of 4.2 eV is HSE06's by our DFT code. These values leave out spin–orbit coupling, which hardly changes the ground state's gap.", "Each charge's spin was chosen at a k-point that splits degenerate levels, and in PBEsol unless another came close there, so a higher one may be the true one. Only its likeliest places were calculated, so a lower one may have been missed. Only the nearest neighbours are listed, so longer bonds may be left out.", "In such a compound of Nb, HSE06's gap may be too wide as well as too narrow, and the levels' depths err with it.", "The remaining notes are on the crystal's structure and ground state.", "In a wide-gap oxide of Ti, V, Nb, Ta, Mo or W, the gap in r²SCAN is typically 0 to 15% below the measured edge of absorption, by our tests."], "caution": "Some of these results are doubtful; see the notes after them.", "values": {"host_band_gap_eV": 4.21, "stable_charges": null, "transition_levels": [{"charges": "+3/0", "above_valence_band_eV": null, "below_conduction_band_eV": null}, {"charges": "0/-2", "above_valence_band_eV": 3.24, "below_conduction_band_eV": 0.96}]}, "structure": {"cell": {"a": 5.368, "c": 11.401}, "sites": [["Ba", "2b", 0, 0, 0], ["Nb", "2c", "1/3", "2/3", 0.25], ["Sb", "2d", "2/3", "1/3", 0.25], ["O", "12i", 0.0012, 0.393, 0.6523]], "relaxed_in": "r²SCAN", "starting_structure": "a calculated one from the Alexandria database"}, "ground_state": {"method": "r²SCAN", "program": "our DFT code", "energy_above_hull_meV_per_atom": 47, "magnetic_order": "none"}, "notes_on_the_results": {"notes": ["The study in r²SCAN has these doubts. The closed shell at a charge of +2 came out unstable beside a stable open one, from whose structure it wasn't started. So a lower form or spin of it may have been missed, and its energy and levels aren't settled. The hybrid ran only on its structures, so a level beside a charge of +2 isn't settled here either.", "As the Fermi level rises through the gap, the defect's charge seems to go from +3 to 0, then −2. (+3/0) isn't settled, and came out 0.98 eV above the valence-band top and 3.23 eV below the conduction-band bottom. It takes more than one electron at once (negative U), and there the charge +2 lies 0.27 eV higher and +1 lies 0.09 eV higher. (0/−2) lies 3.24 eV above the valence-band top and 0.96 eV below the conduction-band bottom. It takes more than one electron at once (negative U), and there the charge −1 lies 0.31 eV higher.", "Counting from the valence-band top, the study from r²SCAN's energies, in the same gap, has (+4/+3) at 0.01 eV; (+3/+1) at 0.91 eV; (+1/0) at 0.99 eV; (0/−2) at 3.10 eV. Not all of that study's levels are settled.", "At a charge of −2, it has 1 Sb at 2.05 Å, 1 Nb at 2.12 Å, 1 O at 2.36 Å and 2 Ba at 2.79 to 2.83 Å, and one O atom has moved 0.8 Å away from it. At a charge of 0, it has 1 O at 1.48 Å. At a charge of +3, with one unpaired electron and 86% of the atoms' spin on two O, it has 2 O at 1.31 to 1.41 Å, and one O atom has moved 1.3 Å towards it.", "At a charge of +1, HSE06 leaves a force of 2.0 eV/Å, net of any in the perfect cell, on an atom of a localised state that misses being stable by 0.09 eV, so that state might gain up to some tenths of an eV by relaxing."], "on_the_method": {"known_error": "This sort of defect wasn't checked systematically, but donors' levels deeper than 0.1 eV were 0.3 eV from measured ones on average, and anion vacancies' 0.5 eV."}}, "run_times": {"this_property": ["Our DFT code, r²SCAN single point (18 atoms, 48 k-points): 11 s on 4 vCPUs (AMD EPYC).", "Our DFT code, HSE06 single point (18 atoms, 32 k-points): 29 s on 16 vCPUs (AMD EPYC).", "Our DFT code, r²SCAN single point with band energies (18 atoms, 75 k-points, bands at 4 k-points): 9 s on 4 vCPUs (AMD EPYC).", "Our DFT code, r²SCAN DFPT Γ-point phonons, permittivity and Born charges with their ground state (18 atoms, 48 k-points, further k-points of its own for the field's response): 33 s on 16 vCPUs (AMD EPYC).", "pydefect, finite-size charge corrections, 30 runs: 2 to 3 s each on 4 vCPUs, summing to 74 s.", "Its runs, timed or not, include those on the perfect crystal, and the semilocal search for the defect's structures."]}}